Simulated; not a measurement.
{"formula": "Ag2SiS3", "space_group": "Cc", "property": "surface energy and band edges", "of": {"face": "(0 1 0)", "termination": "Ag, with S at 0.25 Å beneath it as cut"}, "method": {"name": "r²SCAN on a slab", "program": "dft"}, "notes": ["The cut breaks 14.6 Ag–S (2.51 to 2.64 Å) bonds per nm², for the two new faces together.", "The slab is bare and stoichiometric. A learned potential (PET-OMat) chose its cut and starting positions, from which r²SCAN relaxed it.", "The remaining notes are on the crystal's structure and ground state.", "r²SCAN puts Cu's and Ag's filled d levels too high, so such a compound's gap is typically 0.6 to 1.1 eV too narrow, and can close."], "caution": "Some of these results are doubtful; see the notes after them.", "structure": {"cell": {"a": 6.601, "b": 12.344, "c": 6.428, "beta": 103.86}, "sites": [["Ag", "4a", 0, 0.0999, 0], ["Ag", "4a", 0.0319, 0.2621, 0.5146], ["Si", "4a", 0.4778, 0.0792, 0.4841], ["S", "4a", 0.1036, 0.4399, 0.3373], ["S", "4a", 0.1292, 0.282, 0.9156], ["S", "4a", 0.1543, 0.0806, 0.4098]], "relaxed_in": "r²SCAN", "starting_structure": "a calculated one from the Open Quantum Materials Database", "slab": {"atoms": 24, "thickness_A": 12.3, "surface_cell": {"a": 6.43, "b": 6.6, "gamma": 103.9}}}, "values": {"surface_energy_J_per_m2": null, "ionisation_energy_eV": null, "electron_affinity_eV": null}, "ground_state": {"method": "r²SCAN", "program": "dft", "energy_above_hull_meV_per_atom": 14, "magnetic_order": "none"}, "notes_on_the_results": {"notes": ["More than 3.5 Å below the face, neighbouring atoms move 0.5 Å against each other as the slab relaxes, so it may no longer be a piece of this crystal. So its figures are unreliable, and none is given as a value.", "The remaining notes are on the crystal's structure and ground state.", "Started from a learned potential's guess instead, DFT relaxes the crystal into another form, with space group Cc and 20.89 Å³ per atom, which is 10 meV per atom lower.", "Another structure of this formula, one from the Materials Project in space group P2_1/c, lies 11 meV per atom below the crystal."], "on_the_method": {"known_error": "None applies, since it gives no value."}}, "run_times": {"this_property": ["The learned potential PET-OMat, first guess at the structure, which DFT may not use (12 atoms): 9 s on 4 vCPUs (AMD EPYC).", "The learned potential PET-OMat, screening and relaxations of candidate slabs, 5 runs (at most 128 atoms): from 81 s (1 face) to 7.7 min (14 faces) on 16 vCPUs (AMD EPYC), summing to 15 min.", "r²SCAN single point, 17 runs: from 12 s (24 atoms, 36 k-points) to 5.1 min (120 atoms, 35 k-points, cell with vacuum) on 16 vCPUs, summing to 32 min.", "r²SCAN single point, 9 runs: from 18 s (12 atoms, 4×4×4 k-mesh) to 51 s (24 atoms, 16 k-points, cell with vacuum) on 4 vCPUs (Intel Xeon), summing to 4.8 min.", "r²SCAN relaxation in a fixed cell, 3 runs (9 k-points, cell with vacuum): from 25 s (24 atoms, 7 steps) to 41 s (36 atoms, 8 steps) on 16 vCPUs (Intel Xeon), summing to 93 s.", "r²SCAN single point with band energies (36 atoms, 16 k-points, bands at 20 k-points, cell with vacuum): 93 s on 16 vCPUs (Intel Xeon).", "r²SCAN single point with band energies, 2 runs (12 atoms, bands at 1 k-point): 19 s (36 k-points) and 21 s (30 k-points) on 4 vCPUs (Intel Xeon).", "HSE06 single point with band energies (12 atoms, 36 k-points, bands at 2 k-points): 24 s on 16 vCPUs (Intel Xeon).", "HSE06 single point (24 atoms, 4 k-points, cell with vacuum): 17 s on 16 vCPUs (Intel Xeon).", "Together these used 14 vCPU-hours.", "These runs were for 9 cuts of its faces together."]}}